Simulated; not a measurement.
{"material": "amorphous SiO₂/largely crystalline HfO₂ with an oxide layer of 75% Sr and 25% Ba", "family": "dipole layers between amorphous silica and largely crystalline hafnia", "design": {"dopant": "Ba", "codopant": "Sr", "share": 75}, "added_cations_1e14_per_cm2": {"Ba": 1.81, "Sr": 5.44}, "method": "Learned potentials made this structure. NEP89 quenched the two films, and PET-MAD relaxed them, and then, with every mass set to 25 u, melted the middle of the stack at 5000 K, held it at 3200 K for 4.5 ps, cooled it to 1400 K in 9 ps and then to 100 K, and relaxed it. r²SCAN at 500 eV (PAW, Γ point, dipole correction) then relaxed it for up to 12 steps, towards 0.12 eV/Å. Atoms tagged 0 stayed where the potentials put them, and those tagged 2 moved as one body. The undoped stacks' and crystalline oxides' values were calculated beforehand in the DFT code, with the same PAW files. A threshold shift is the vacuum step of a blank, which is the same stack with a layer of HfO₂, less this stack's.", "check_against_measurements": "This method missed its check: for six elements, differences between mean shifts were 0.32 V off, where 0.25 was allowed and predicting no change gives 0.44. That supports a large change's direction, and not its size. The other quantities are unchecked. No measured shift was compared for Ba. Measured with Sr alone, in other stacks: the most negative of five caps of unknown dose (Kirsch et al., Applied Physics Letters, 2008), whose shifts were 0.25 to 0.6 V in size (Sivasubramani et al., VLSI Symposium 2007).", "limits": "There is no silicon channel, gate metal or fixed charge, and the layer was put at the interface by hand. The potentials have no explicit long-range electrostatics. PET-MAD's energies favour large dipoles more than r²SCAN's do, so it probably exaggerates differences between layers. The slab's free faces can set its gap. The melt's height is fixed by an assumed volume for each oxide, which the added thickness mostly repeats.", "note": "This is one small glass. Its step scatters from glass to glass by 0.6 to 1.2 V, depending on the layer, so only the mean of many is a prediction. A state's shares are as the DFT code divides it among the atoms, and another division would give other shares.", "zero_of_the_shifts": "The blank only adds HfO₂ to HfO₂, which should shift nothing, yet its vacuum step lies 0.26 ± 0.05 V from that of the stack with no layer, for an unknown cause. So the zero of these shifts is unsure by about that much, and those from the blank were mostly more negative than the measured ones.", "threshold_shift_of_all_cells_V": {"mean": -1.08, "standard_error": 0.088, "cells": 127, "mean_from_the_stack_with_no_layer": -0.823}, "r2SCAN": {"vacuum_step_hafnia_less_silica_eV": -0.058, "slab_gap_eV": 3.794, "highest_filled_state_shares": {"O": 0.92, "Si": 0.0, "Hf": 0.01, "Sr": 0.06, "Ba": 0.01}, "lowest_empty_state_shares": {"O": 0.56, "Si": 0.04, "Hf": 0.17, "Sr": 0.19, "Ba": 0.04}, "threshold_shift_V": -0.396, "largest_force_left_eV_per_angstrom": 0.626, "dopants": {"Ba": {"effective_coordination_number": 6.23, "oxygen_bond_angstrom": 2.753, "share_of_its_oxygens_on_Si": 0.42, "share_of_its_oxygens_on_Hf": 0.5}, "Sr": {"effective_coordination_number": 5.5, "oxygen_bond_angstrom": 2.52, "share_of_its_oxygens_on_Si": 0.5, "share_of_its_oxygens_on_Hf": 0.5}}, "Si_O_Si_bridges": 44, "oxygens_on_one_Si": 8, "O_O_bonds": 0}, "structure_from_the_learned_potentials": {"cell_angstrom": [10.5, 10.5, 30.0], "elements": "O O Si Si Si O O O Si O O Si O O Si O Si O Si Si O O O O O Si O Si O O O O Si O Si Si O O Si O O O O Si O O O O O O Si O O Si O O O O O O Si O Si O Si Si O O O Si Si O O O O O O O Hf O O Hf O Hf O Hf Hf O Hf O Hf Hf O O Hf O O O Hf O O O O O O Hf O O Hf O O Hf O O Hf O Hf O Hf O Hf Hf Hf O Hf O Hf O O O Hf O O O O O O O O O Hf O O Hf Sr O O Sr Ba O O O O O Sr O Sr Ba Sr Sr", "tags": "1110001110011001101110100001111000000010001001111010111100111110101110002211112111212211122112112221222112211121111121111221221112121211221111121111111111111111", "positions_angstrom": [[5.434, 9.12, 10.994], [9.295, 0.31, 11.387], [0.569, 6.271, 11.197], [5.177, 0.056, 7.203], [10.236, 8.836, 7.588], [8.065, 0.122, 8.902], [3.53, 4.105, 12.444], [3.044, 8.257, 10.617], [6.2, 1.195, 12.785], [1.141, 4.42, 7.982], [4.697, 5.555, 6.022], [2.08, 3.508, 12.011], [7.759, 1.215, 13.285], [2.021, 5.082, 5.617], [1.091, 3.98, 6.416], [9.49, 6.101, 11.411], [4.491, 7.807, 11.221], [6.965, 6.523, 7.165], [8.976, 9.868, 10.065], [4.853, 5.117, 9.763], [1.043, 6.336, 9.669], [5.476, 10.496, 8.766], [7.837, 6.576, 9.562], [4.266, 1.364, 6.803], [8.49, 2.088, 7.173], [3.159, 6.142, 6.148], [2.283, 10.496, 5.832], [5.245, 0.081, 10.333], [1.151, 4.878, 11.835], [1.91, 2.537, 10.671], [5.035, 6.65, 10.206], [9.384, 10.019, 6.792], [2.674, 8.983, 6.346], [4.204, 9.258, 6.923], [2.622, 1.268, 6.816], [8.585, 3.684, 6.829], [8.774, 4.814, 8.009], [2.877, 6.382, 7.735], [2.307, 1.068, 10.017], [6.706, 0.15, 6.596], [2.934, 7.616, 5.464], [1.292, 8.655, 7.177], [2.271, 9.432, 12.992], [8.154, 0.487, 7.324], [1.854, 2.555, 6.237], [8.296, 8.619, 10.852], [3.242, 4.786, 9.709], [5.254, 0.242, 13.616], [5.586, 4.197, 10.896], [9.471, 7.399, 7.396], [5.134, 4.021, 12.424], [7.084, 4.106, 6.238], [7.299, 6.722, 12.411], [8.983, 0.081, 13.06], [6.291, 0.996, 11.17], [6.972, 6.5, 15.161], [10.009, 3.853, 5.983], [5.543, 4.683, 8.386], [1.464, 10.346, 10.675], [4.468, 7.438, 12.756], [8.193, 7.028, 11.068], [5.653, 5.098, 13.502], [1.926, 9.009, 11.518], [2.164, 1.002, 8.375], [7.181, 5.708, 13.744], [2.068, 5.464, 8.798], [1.539, 2.722, 13.272], [3.819, 0.822, 10.547], [5.655, 2.68, 13.11], [8.352, 6.4, 8.028], [6.032, 5.204, 6.912], [10.206, 9.215, 9.169], [9.377, 3.362, 22.892], [1.872, 10.222, 22.273], [10.147, 3.313, 18.926], [1.936, 9.87, 15.904], [10.033, 8.356, 17.076], [4.966, 5.168, 17.019], [3.314, 8.623, 22.721], [2.497, 3.423, 18.652], [5.06, 5.803, 21.615], [8.983, 8.479, 19.025], [9.956, 8.706, 24.536], [5.907, 3.817, 21.573], [1.902, 1.628, 24.198], [3.083, 1.586, 22.535], [6.337, 10.472, 18.257], [2.526, 5.162, 20.596], [3.387, 1.664, 19.151], [4.131, 3.404, 22.688], [8.689, 1.443, 22.687], [0.568, 0.151, 20.52], [0.275, 8.705, 20.258], [6.813, 4.778, 23.432], [5.918, 0.062, 21.592], [9.188, 5.305, 17.153], [9.768, 7.056, 22.65], [7.215, 7.769, 24.463], [5.939, 6.642, 23.511], [4.936, 8.089, 16.29], [9.882, 10.197, 22.396], [1.507, 3.578, 22.398], [1.983, 8.674, 24.351], [6.759, 2.063, 22.168], [7.784, 1.152, 17.343], [0.629, 6.949, 24.111], [1.726, 6.838, 22.413], [9.607, 0.03, 18.954], [6.102, 7.519, 20.491], [10.28, 5.114, 20.899], [1.895, 5.053, 24.421], [0.254, 6.503, 17.1], [7.471, 6.667, 19.053], [1.924, 1.829, 20.79], [8.554, 1.922, 19.103], [4.905, 6.887, 18.902], [8.722, 5.266, 22.652], [7.833, 8.847, 20.69], [1.071, 3.647, 20.33], [1.1, 6.458, 15.345], [1.311, 6.964, 20.373], [3.026, 5.199, 22.712], [0.514, 3.411, 24.092], [4.407, 1.301, 20.819], [8.385, 8.566, 23.058], [9.898, 1.446, 24.38], [6.176, 6.922, 17.188], [7.742, 4.471, 20.946], [6.991, 0.934, 19.894], [7.382, 10.359, 23.056], [3.866, 5.095, 18.799], [9.918, 5.236, 24.433], [7.577, 3.56, 18.522], [5.399, 8.414, 22.274], [7.414, 6.883, 22.065], [2.926, 8.167, 20.753], [3.944, 6.789, 23.773], [4.31, 0.047, 22.959], [4.94, 3.75, 19.751], [7.258, 8.774, 17.694], [8.798, 5.028, 19.216], [9.685, 1.704, 20.902], [1.922, 0.298, 18.877], [0.69, 10.296, 23.986], [6.225, 8.647, 14.054], [0.838, 7.755, 11.82], [10.17, 0.692, 13.953], [3.139, 8.905, 17.852], [7.024, 3.447, 16.157], [2.032, 6.472, 18.347], [8.573, 9.134, 13.554], [5.431, 9.397, 19.824], [8.206, 4.51, 13.846], [10.061, 6.736, 19.128], [0.012, 0.298, 16.723], [4.592, 0.804, 17.759], [9.686, 2.994, 12.876], [3.498, 6.244, 14.785], [2.861, 0.749, 14.256], [0.442, 8.558, 14.393]]}, "structure_after_r2SCAN": {"cell_angstrom": [10.5, 10.5, 30.0], "elements": "O O Si Si Si O O O Si O O Si O O Si O Si O Si Si O O O O O Si O Si O O O O Si O Si Si O O Si O O O O Si O O O O O O Si O O Si O O O O O O Si O Si O Si Si O O O Si Si O O O O O O O Hf O O Hf O Hf O Hf Hf O Hf O Hf Hf O O Hf O O O Hf O O O O O O Hf O O Hf O O Hf O O Hf O Hf O Hf O Hf Hf Hf O Hf O Hf O O O Hf O O O O O O O O O Hf O O Hf Sr O O Sr Ba O O O O O Sr O Sr Ba Sr Sr", "tags": "1110001110011001101110100001111000000010001001111010111100111110101110002211112111212211122112112221222112211121111121111221221112121211221111121111111111111111", "positions_angstrom": [[5.439, 9.243, 11.037], [9.359, 0.507, 11.266], [0.605, 6.278, 11.242], [5.177, 0.056, 7.203], [10.236, 8.836, 7.588], [8.065, 0.122, 8.902], [3.38, 4.4, 12.278], [3.098, 8.487, 10.24], [6.258, 1.551, 12.674], [1.141, 4.42, 7.982], [4.697, 5.555, 6.022], [2.026, 3.535, 12.065], [7.813, 1.808, 13.05], [2.021, 5.082, 5.617], [1.091, 3.98, 6.416], [9.546, 6.428, 11.571], [4.494, 7.907, 10.851], [6.965, 6.523, 7.165], [9.016, 9.964, 10.067], [4.855, 5.317, 9.672], [1.007, 6.272, 9.688], [5.476, 10.496, 8.766], [7.928, 6.614, 9.568], [4.266, 1.364, 6.803], [8.49, 2.088, 7.173], [3.159, 6.142, 6.148], [2.283, 10.496, 5.832], [5.246, 0.191, 10.322], [0.978, 4.839, 11.907], [1.89, 2.582, 10.711], [5.064, 6.9, 9.72], [9.384, 10.019, 6.792], [2.674, 8.983, 6.346], [4.204, 9.258, 6.923], [2.622, 1.268, 6.816], [8.585, 3.684, 6.829], [8.774, 4.814, 8.009], [2.877, 6.382, 7.735], [2.288, 1.143, 10.027], [6.706, 0.15, 6.596], [2.934, 7.616, 5.464], [1.292, 8.655, 7.177], [2.589, 9.477, 12.798], [8.154, 0.487, 7.324], [1.854, 2.555, 6.237], [8.289, 8.745, 10.863], [3.277, 4.871, 9.689], [5.471, 0.611, 13.697], [5.592, 4.62, 10.917], [9.471, 7.399, 7.396], [4.959, 4.349, 12.352], [7.084, 4.106, 6.238], [7.212, 6.856, 12.304], [9.001, 0.666, 12.92], [6.298, 1.122, 11.101], [6.866, 6.863, 14.924], [10.009, 3.853, 5.983], [5.543, 4.683, 8.386], [1.449, 10.407, 10.662], [4.345, 7.268, 12.27], [8.206, 7.157, 11.05], [5.458, 5.318, 13.53], [2.094, 9.077, 11.363], [2.164, 1.002, 8.375], [7.008, 5.876, 13.646], [2.068, 5.464, 8.798], [1.795, 2.801, 13.44], [3.818, 0.916, 10.513], [5.434, 2.917, 12.856], [8.352, 6.4, 8.028], [6.032, 5.204, 6.912], [10.206, 9.215, 9.169], [9.083, 3.409, 22.211], [1.578, 10.27, 21.593], [9.828, 3.271, 18.305], [1.797, 9.334, 15.481], [9.717, 8.399, 16.425], [4.558, 5.423, 16.377], [3.02, 8.67, 22.041], [2.148, 3.536, 17.939], [4.775, 5.832, 20.941], [8.722, 8.574, 18.374], [9.662, 8.754, 23.856], [5.61, 3.856, 20.879], [1.608, 1.675, 23.518], [2.789, 1.633, 21.855], [5.942, 10.45, 17.455], [2.216, 5.224, 19.928], [3.141, 1.844, 18.48], [3.837, 3.452, 22.007], [8.395, 1.491, 22.007], [0.278, 0.252, 19.863], [0.064, 8.8, 19.538], [6.519, 4.826, 22.752], [5.636, 0.124, 20.888], [9.308, 5.172, 16.516], [9.474, 7.104, 21.97], [6.921, 7.816, 23.782], [5.645, 6.69, 22.831], [4.822, 8.633, 16.019], [9.588, 10.245, 21.716], [1.213, 3.626, 21.718], [1.689, 8.721, 23.671], [6.466, 2.098, 21.432], [7.376, 1.142, 16.659], [0.334, 6.996, 23.431], [1.432, 6.885, 21.732], [9.315, 0.093, 18.301], [5.822, 7.565, 19.872], [9.991, 5.175, 20.214], [1.601, 5.101, 23.74], [0.083, 6.624, 16.496], [7.168, 6.667, 18.352], [1.645, 1.905, 20.108], [8.177, 1.923, 18.371], [4.575, 6.943, 18.376], [8.428, 5.313, 21.972], [7.537, 8.902, 20.046], [0.757, 3.691, 19.66], [0.631, 6.263, 14.619], [0.951, 6.995, 19.75], [2.732, 5.246, 22.032], [0.22, 3.458, 23.412], [4.106, 1.346, 20.14], [8.091, 8.613, 22.378], [9.604, 1.493, 23.699], [5.897, 7.117, 16.699], [7.445, 4.501, 20.229], [6.607, 0.939, 19.125], [7.088, 10.406, 22.375], [3.522, 5.2, 18.149], [9.624, 5.284, 23.752], [7.309, 3.624, 17.74], [5.105, 8.461, 21.594], [7.126, 6.921, 21.393], [2.628, 8.21, 20.103], [3.65, 6.837, 23.093], [4.016, 0.094, 22.279], [4.574, 3.744, 19.03], [7.102, 8.854, 17.14], [8.547, 5.034, 18.501], [9.343, 1.734, 20.224], [1.643, 0.458, 18.168], [0.396, 10.343, 23.305], [6.229, 8.883, 13.558], [1.149, 7.733, 11.776], [10.19, 1.137, 13.887], [2.913, 8.891, 17.682], [6.16, 3.255, 15.609], [1.787, 6.572, 17.722], [8.464, 9.74, 13.431], [5.113, 9.432, 19.116], [7.952, 4.649, 13.813], [9.743, 6.804, 18.479], [0.063, 0.233, 16.278], [4.255, 1.057, 16.978], [10.161, 3.968, 14.313], [3.148, 6.973, 14.4], [3.004, 0.658, 14.361], [0.09, 8.615, 13.876]]}, "run_times": ["melt and quench of 2 cells with the learned potential PET-MAD, 64 runs (160 atoms): 2,636 to 7,212 s each on 4 vCPUs (AMD EPYC, Intel Xeon).", "r²SCAN relaxation, 127 runs (160 atoms): 93 to 1,221 s each on 16 vCPUs (AMD EPYC, Intel Xeon).", "HSE06 single point, 4 runs (160 atoms): 686 to 1,504 s each on 16 vCPUs (AMD EPYC, Intel Xeon)."]}